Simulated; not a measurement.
{"step": "N2H4* → 2 NH2*", "covered_by": "C2H5*, 6 in the cell, or 5.9 a nm²", "face": "Ru(0001)", "about": "Part of a network of reactions for the thermal atomic layer deposition of Ru on itself. The slab was cut from the crystal at rev-vdW-DF2's lattice (a = 2.711, c = 4.276 Å), and is 6.4 Å thick, with its lowest 50% of atoms held. In rev-vdW-DF2's tests of this slab with Cl, CO and an adatom, a finer k-mesh than the energies' moved an energy of adsorption by up to 0.01 eV (0.5%), a wider cell (where the site was the same) by 0.01 eV (0.6%), and more held layers by 0.07 eV (3.3%), where the percentages are of those energies' mean size.", "method": "Plane-wave PAW DFT in our DFT code. rev-vdW-DF2 made the structures and vibrations, from starts that learned potentials proposed, and r²SCAN+rVV10, optB88-vdW and RPBE are single points on those structures. optB88-vdW is close kin to rev-vdW-DF2, so their agreement shows little. RPBE has no dispersion, so it binds large fragments too weakly, to the slab and to each other. A star marks what is adsorbed. Energies are electronic, with no zero-point energy unless they say so. PET-MAD ran with D3 dispersion. The slab is Ru64, with its lowest 32 atoms held, in a cell of 1.02 nm² by 25 Å, with a dipole correction. Its k-mesh is 2×2 shifted for structures and 3×3 shifted for energies, which are extrapolated from a Gaussian smearing of 0.2 eV. Each energy had a search for lower electronic states. rev-vdW-DF2's also tested for a magnet, and the other methods have spin only where it found one. In a bond or a structure the slab's atoms are marked (s) and the layer's (l), and z is from the slab's highest atom under the layer alone. Atoms count as bonded within 1.22 times the sum of their covalent radii plus 0.1 Å, and hollows of different stacking aren't told apart. Wavenumbers are with the slab held still, so by the reduced mass the stretch of a bond to one of its atoms is too low, by up to about half where that atom is much the lighter. The layer is held still too, so the stretch of a heavy atom's bond to one of its light atoms can be several times too low. The layer's copies are spectators, and whatever the equation names is added to them. Every structure has that same count, which stay whole on the slab but are arranged anew, and its energy is taken against the layer alone, as its own search arranged it, which needn't be the lowest way. What is added can squeeze the spectators into the rest of a small cell, which can cost more than on a wide face at this coverage. Only a metal atom that is added, bare or in a complex, may bond to spectators, and not if one of its ligands is their like. Any other bond to one counts as another species, and so as another step. Whether such a layer would form, or last at a process's temperature, isn't tested here. Each reactant and product is at its lowest found, in a cell of its own with the whole layer.", "the_layer_alone_in_rev-vdW-DF2": {"copies_by_their_bonds": {"C to 3 Ru; H to 1 Ru": 2, "C to 1 Ru": 2, "C to 3 Ru; H to 1 Ru (×2)": 1, "C to 2 Ru; H to 1 Ru": 1}}, "search": "The learned potential PET-MAD began 18 scans and 40 guesses with the bonds half made, tried tops in 64 further arrangements of the spectators, and refined the lowest. DFT tried 3 of its lowest paths, and a lower one may exist. Moves between sites, of the spectators too, are taken to be faster than the step.", "known_errors": ["Against 15 barriers of small molecules on Ru, Rh, Ir and NiAl, derived from measurements (three are those of functionals that match molecular beams, one of them RPBE), the mean absolute error was 0.41 eV (46% of the mean size) in rev-vdW-DF2, 0.50 (55%) in r²SCAN+rVV10, 0.35 (39%) in optB88-vdW and 0.16 (18%) in RPBE. On average rev-vdW-DF2 put the 7 from the gas 0.56 eV (77%) too low, the 5 splittings on the surface 0.29 eV (31%) too low and the 3 recombinations 0.28 eV (22%) too high. In rev-vdW-DF2, 29 differences between them of over 0.2 eV (0.87 on average) were 58% off, and 86% had the right sign. So rev-vdW-DF2 missed our pass mark (0.2 eV and 25%, with differences under 50% off and 85% right in sign). RPBE met it. Trends between faces are barely tested. No measured case had a halogen, a precursor or a large ligand, or was on Mo or a silicide.", "That check is of clean faces. Among spectators only two values were checked, water's binding among O on Ru and CO's barrier to burning among O on Rh (with 0.44 of a layer, against the measured 0.5), and the mean absolute error was 0.18 eV (20% of the mean size) in rev-vdW-DF2, 0.33 (37%) in r²SCAN+rVV10, 0.18 (21%) in optB88-vdW and 0.27 (30%) in RPBE. These are too few for a pass.", "A lower arrangement may exist. A fragment that is no step's reactant has seldom had such a start.", "Of 161 random states and tops on covered faces, a search twice as long from another seed found one lower by over 0.1 eV for 29 (18%), by 1.12 eV at most, and only a higher one for 25. It found one for 1 of the 2 that had none.", "In 14 random cases with no spin in the narrower cells, VASP's r²SCAN+rVV10 gave the saddles' heights over their two ends within 0.008 eV of this program's on average (1.0% of their mean size), and 0.04 eV at worst."], "outcome": "The top is a saddle that was converged on DFT's forces, with a negative curvature along its mode. DFT relaxations from its two sides gave the structures before and after it. Those could stop at 0.05 eV/Å, so either may be a shelf and no true minimum.", "top_above_the_reactants_eV": {"covered": {"rev-vdW-DF2": 0.32, "r²SCAN+rVV10": 0.43, "optB88-vdW": 0.25, "RPBE": 0.37, "range": "0.18 eV, 53% of their mean size (0.18 eV without RPBE)"}, "clean": {"rev-vdW-DF2": 0.31, "r²SCAN+rVV10": 0.4, "optB88-vdW": 0.26, "RPBE": 0.29}}, "top_above_the_free_molecule_eV": {"covered": {"rev-vdW-DF2": -0.2, "r²SCAN+rVV10": -0.27, "optB88-vdW": -0.26, "RPBE": 1.01, "range": "1.28 eV, 294% of their mean size (0.07 eV without RPBE)", "signs": "differ, but only by RPBE's"}, "clean": {"rev-vdW-DF2": -1.43, "r²SCAN+rVV10": -1.51, "optB88-vdW": -1.41, "RPBE": -0.49}}, "top_above_the_products_eV": {"covered": {"rev-vdW-DF2": 1.77, "r²SCAN+rVV10": 1.93, "optB88-vdW": 1.91, "RPBE": 1.59, "range": "0.34 eV, 19% of their mean size (0.16 eV without RPBE)"}, "clean": {"rev-vdW-DF2": 1.96, "r²SCAN+rVV10": 2.16, "optB88-vdW": 1.94, "RPBE": 1.89}}, "reaction_energy_eV": {"covered": {"rev-vdW-DF2": -1.45, "r²SCAN+rVV10": -1.51, "optB88-vdW": -1.66, "RPBE": -1.21, "range": "0.45 eV, 31% of their mean size (0.21 eV without RPBE)", "signs": "agree"}, "clean": {"rev-vdW-DF2": -1.65, "r²SCAN+rVV10": -1.76, "optB88-vdW": -1.67, "RPBE": -1.59}}, "rise_of_the_top_from_the_clean_face_eV": {"rev-vdW-DF2": 1.22, "r²SCAN+rVV10": 1.24, "optB88-vdW": 1.15, "RPBE": 1.5, "range": "0.35 eV, 27% of their mean size (0.09 eV without RPBE)", "signs": "agree"}, "rates": {"about": "By transition-state theory, at kT/h over the highest in free energy of the top and the two sides, with no tunnelling, diffusion or count of equivalent paths. Where two fragments meet, a constant is per site, and is to be multiplied by both coverages. The adsorbate's atoms vibrate harmonically on a rigid slab, with imaginary modes and those under 50 cm⁻¹ raised to that, which understates the entropy of what is loosely bound. They leave out the layer's own vibrations and the entropy of its arrangements.", "°C": [200, 300, 400], "forward": {"rev-vdW-DF2_zero_point_change_to_the_top_eV": -0.11, "rev-vdW-DF2_prefactor_over_the_top_at_300_°C_per_s": "8.3e+12", "log10_rate_constant_per_s": {"rev-vdW-DF2": [10.6, 11.1, 11.4], "r²SCAN+rVV10": [9.4, 10.1, 10.6], "optB88-vdW": [11.3, 11.6, 11.9], "RPBE": [10.0, 10.6, 11.0], "range": [1.9, 1.5, 1.3], "range_without_RPBE": [1.9, 1.5, 1.3]}}, "backward": {"rev-vdW-DF2_zero_point_change_to_the_top_eV": 0.0, "rev-vdW-DF2_prefactor_over_the_top_at_300_°C_per_s": "9.7e+12", "log10_rate_constant_per_s": {"rev-vdW-DF2": [-5.8, -2.5, -0.2], "r²SCAN+rVV10": [-7.6, -4.0, -1.5], "optB88-vdW": [-7.4, -3.8, -1.3], "RPBE": [-3.9, -0.9, 1.1], "range": [3.7, 3.1, 2.6], "range_without_RPBE": [1.8, 1.5, 1.3]}}, "from_the_gas": {"about": "Of an ideal gas that is trapped at every collision, and then either leaves or takes this step, on 15 sites a nm². It assumes a free way to where the path begins, which may be a ready hole in the layer, so the real chance may be orders of magnitude lower.", "collisions_per_site_and_s_at_10_Pa": [14000.0, 13000.0, 12000.0], "log10_chance_per_collision_if_the_way_in_is_free": {"rev-vdW-DF2": [-2.4, -2.7, -2.9], "r²SCAN+rVV10": [-1.7, -2.1, -2.4], "optB88-vdW": [-1.8, -2.2, -2.4], "RPBE": [-15.3, -13.4, -12.0], "range": [13.6, 11.3, 9.6], "range_without_RPBE": [0.7, 0.6, 0.5]}}}, "in_rev-vdW-DF2": {"apart": {"N2H4*": "N to 1 Ru (×2)", "NH2*": "N to 2 Ru"}, "along_the_path": {"before": {"eV_against_the_top_on_the_structures_mesh": -0.34, "parting_N1–N4_Å": 1.46, "bonded": "N to 1 Ru (×2)"}, "top": {"eV_against_the_top_on_the_structures_mesh": 0.0, "parting_N1–N4_Å": 1.84, "bonded": "N to 1 Ru (×2)"}, "after": {"eV_against_the_top_on_the_structures_mesh": -1.1, "parting_N1–N4_Å": 2.65, "bonded": "N to 1 Ru; N to 2 Ru"}}, "at_the_top": {"bonds_to_the_slab_Å": {"N1–Ru(s)": [2.05], "N4–Ru(s)": [2.04]}, "own_bonds_Å": {"N1–H2": 1.02, "N1–H3": 1.03, "N4–H5": 1.02, "N4–H6": 1.02}, "bader_charge_e": -0.1, "bader_charges_e": {"N1": -0.78, "H2": 0.37, "H3": 0.36, "N4": -0.77, "H5": 0.37, "H6": 0.36}, "work_function_eV": {"the_layer_alone": 3.65, "with_it": 3.28}, "wavenumbers_cm-1": "426i 195 217 238 431 442 531 554 792 854 871 903 1428 1454 3304 3330 3424 3430", "to_the_nearest_spectators_Å": ["H2–H(l) 1.86", "H5–H(l) 1.91", "H6–H(l) 1.91"], "structure_Å": "N1 0.00 0.00 1.98; H2 0.83 0.29 2.50; H3 -0.56 -0.64 2.56; N4 -0.98 1.56 1.97; H5 -1.84 1.30 2.47; H6 -0.42 2.18 2.57; Ru(s) 0.25 -0.31 -0.03; Ru(s) -1.10 1.97 -0.02; H(l) 2.39 -0.29 3.33; H(l) -3.43 0.51 3.16; H(l) 1.29 1.99 3.39"}}, "notes": ["In RPBE the reactant lies above the free molecule at this structure, so barriers and rates from that state mean little there."], "doubts": ["The barrier to getting through the layer from the gas has no estimate here, and may be what limits this step."], "run_times": ["a search for a fragment's layers with the learned potential PET-MAD (141 atoms): 2,943 s on 16 vCPUs (AMD EPYC).", "anneals by molecular dynamics, and relaxations with a learned potential, and not DFT (106 atoms): 96 s on one shared H100.", "relaxations with a learned potential, and not DFT (106 atoms): 2 s on one shared H100.", "rev-vdW-DF2 relaxation of a slab in our DFT code, 4 runs (106 atoms): 75 to 113 s each on 16 vCPUs (AMD EPYC).", "rev-vdW-DF2 single point on a slab in our DFT code, with a search for lower electronic states, 3 runs (106 to 112 atoms): 28 to 338 s each on 16 vCPUs (AMD EPYC).", "a search for a fragment's poses with the learned potential PET-MAD (70 atoms): 143 s on 16 vCPUs (AMD EPYC).", "a search for a step's saddles with the learned potential PET-MAD, 2 runs (70 to 112 atoms): 854 to 2,332 s each on 16 vCPUs (AMD EPYC, Intel Xeon).", "a search for a fragment's poses among spectators with the learned potential PET-MAD (112 atoms): 576 s on 16 vCPUs (AMD EPYC).", "rev-vdW-DF2 search for a saddle and its ends in our DFT code, with the learned potential PET-MAD choosing the steps (112 atoms): 1,377 s on 16 vCPUs (Intel Xeon).", "r²SCAN+rVV10 single point on a slab in our DFT code, with a search for lower electronic states, 2 runs (106 to 112 atoms): 183 to 521 s each on 16 vCPUs (AMD EPYC, Intel Xeon).", "optB88-vdW single point on a slab in our DFT code, with a search for lower electronic states, 2 runs (106 to 112 atoms): 52 to 54 s each on 16 vCPUs (AMD EPYC).", "RPBE single point on a slab in our DFT code, with a search for lower electronic states, 2 runs (106 to 112 atoms): 40 to 89 s each on 16 vCPUs (AMD EPYC, Intel Xeon).", "rev-vdW-DF2 force constants of an adsorbate by finite differences in our DFT code (112 atoms): 627 s on 16 vCPUs (AMD EPYC)."]}